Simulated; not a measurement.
{"formula": "CaF2", "space_group": "Fm-3m", "property": "lattice thermal conductivity", "of": {"temperature_K": 300}, "method": {"name": "the phonons' Boltzmann equation with three-phonon, four-phonon and isotope scattering, and wave-like tunnelling between branches, on forces from r²SCAN", "program": "The DFT code, phono3py 4.13 and FourPhonon 1.3, with our own scripts for the force constants", "known_error": "In our test of r²SCAN near 300 K on 44 crystals that are bonded in three dimensions, it lay typically 13% above single crystals' measured values and 50% above polycrystals', and one in ten was off by a factor of 2."}, "notes": ["The conductivity is a mean over directions, for the perfect lattice as it is at 0 K, whether or not that survives to this temperature.", "The force constants were fitted to the forces in 70 randomly displaced supercells, with Born charges found by perturbation theory with r²SCAN.", "The strongest bonds set the cubic forces' share, which says little of a loosely held atom.", "The carriers' medians are weighted by the heat that each mode carries, and that of the free path needn't be the product of the other two. These medians follow whichever modes still carry the heat, so more scattering can raise them.", "Branches are counted from the lowest at each wavevector.", "The phonons' mesh has 4,913 wavevectors, and a listed mode's share of the heat is that of all its equivalent wavevectors together. The modes nearest Γ also stand for the longer waves that the mesh misses, so their shares, and those of the lowest frequencies, depend on the mesh.", "Tunnelling between branches is in the conductivity, and is left out of the shares of the heat and of the medians.", "Wavevectors q are in the reciprocal axes of the conventional cell.", "The remaining notes are on the crystal's structure and ground state.", "The gap of a halide in r²SCAN is typically 25 to 35% too narrow, by our tests."], "caution": "The crystal's structure or ground state is in some doubt; see the notes after the results.", "values": {"conductivity_W_per_m_K": 11, "isotopically_pure_conductivity_W_per_m_K": 11, "conductivity_in_100_nm_grains_W_per_m_K": 8.8, "frequency_below_which_heat_is_carried_in_100_nm_grains_cm-1": {"50%": 161, "90%": 281}, "percent_of_heat_by_the_lowest_three_branches_in_100_nm_grains": 73, "lattice_thermal_diffusivity_mm2_per_s": 4.1, "isochoric_heat_capacity_MJ_per_m3_K": 2.7, "heat_carriers": {"median_free_path_nm": 9.4, "median_speed_km_per_s": 3.6, "median_lifetime_ps": 2.2, "percent_of_heat_capacity_that_carries_half_the_heat": 4.5}, "frequency_below_which_heat_is_carried_cm-1": {"50%": 135, "90%": 273}, "percent_of_heat_by_frequency_cm-1": {"0 to 50": 17, "50 to 100": 19, "100 to 150": 18, "150 to 200": 16, "200 to 250": 13, "250 to 300": 12, "over 300": 4}, "percent_of_heat_by_branch": {"1": 17, "2": 30, "3": 31, "4": 5, "5": 7, "6": 6, "7 to 9": 5}, "modes_that_carry_the_most_heat": [{"branch": 3, "at": "q = (2/17, 0, 0)", "equivalent_wavevectors": 6, "frequency_cm-1": 52, "speed_km_per_s": 7.2, "lifetime_ps": 32, "percent_of_heat": 3.3}, {"branch": 1, "at": "q = (1/17, 1/17, 1/17)", "equivalent_wavevectors": 8, "frequency_cm-1": 25, "speed_km_per_s": 4.0, "lifetime_ps": 65, "percent_of_heat": 3.0}, {"branch": 2, "at": "q = (1/17, 1/17, 1/17)", "equivalent_wavevectors": 8, "frequency_cm-1": 25, "speed_km_per_s": 4.0, "lifetime_ps": 65, "percent_of_heat": 3.0}, {"branch": 2, "at": "q = (2/17, 2/17, 0)", "equivalent_wavevectors": 12, "frequency_cm-1": 44, "speed_km_per_s": 4.2, "lifetime_ps": 50, "percent_of_heat": 3.0}, {"branch": 3, "at": "q = (1/17, 1/17, 1/17)", "equivalent_wavevectors": 8, "frequency_cm-1": 40, "speed_km_per_s": 6.4, "lifetime_ps": 21, "percent_of_heat": 2.5}, {"branch": 3, "at": "q = (3/17, 1/17, 1/17)", "equivalent_wavevectors": 24, "frequency_cm-1": 82, "speed_km_per_s": 6.8, "lifetime_ps": 8.7, "percent_of_heat": 2.4}, {"branch": 2, "at": "q = (3/17, 3/17, 1/17)", "equivalent_wavevectors": 24, "frequency_cm-1": 66, "speed_km_per_s": 4.0, "lifetime_ps": 20, "percent_of_heat": 1.8}, {"branch": 2, "at": "q = (3/17, 1/17, 1/17)", "equivalent_wavevectors": 24, "frequency_cm-1": 45, "speed_km_per_s": 4.0, "lifetime_ps": 13, "percent_of_heat": 1.3}], "heat_capacity_weighted_anharmonic_linewidth_percent_of_frequency": 2.6, "cubic_forces_at_classical_thermal_displacements_percent_of_harmonic": 19, "four_phonon_percent_of_heat_carrying_phonons_scattering": 12, "tunnelling_percent_of_conductivity": 5}, "measured": ["The measured thermal conductivity of the lattice is 9.7 W/(m K), at room temperature, by a dynamic two-strip method (quoted by Faraji et al., arXiv:2102.06745, 2021).", "Defects scatter too, so a real sample's value tends to lie below a perfect crystal's.", "Measured: thermal conductivity 10 W/(m K) (300 K).", "Measured: thermal conductivity 9.7 W/(m K).", "Measured: thermal conductivity 9.71 W/(m K) (298 K)."], "structure": {"cell": {"a": 5.439}, "sites": [["Ca", "4a", 0, 0, 0], ["F", "8c", 0.25, 0.25, 0.25]], "relaxed_in": "r²SCAN", "starting_structure": "a calculated one from the Open Quantum Materials Database"}, "ground_state": {"method": "r²SCAN", "program": "dft", "energy_above_hull_meV_per_atom": 0, "magnetic_order": "none"}, "notes_on_the_results": {"notes": ["The conductivity would be 15% higher without four-phonon scattering, and 3% lower in the relaxation-time approximation.", "Our own correction for the longest sound waves, which phono3py's mesh samples poorly, gives 7% of the conductivity.", "The grains' walls are taken to scatter every phonon. The conductivity in grains includes 0.49 W/(m K) of tunnelling, which was calculated again with the walls' scattering added to the modes' widths.", "Tunnelling isn't calculated again for the mean values without four-phonon scattering and with one isotope of each element, but is held at 0.51 W/(m K).", "By the fitted force constants, the lowest optical mode at Γ is 262 cm⁻¹, with 51% of its kinetic energy on F and 49% on Ca; and the lowest mode of the waves that double the cell, at X, is 144 cm⁻¹, moving the atoms mostly along the wavevector, with 100% of its kinetic energy on F. A mode can be low because its atoms are heavy, so these shares needn't show which atom is held most loosely.", "A separate calculation of its harmonic spectrum, by frozen waves, found no imaginary mode at its own wavevectors.", "The remaining notes are on the crystal's structure and ground state.", "The crystal's relaxation began in space group Immm with 3 atoms in the primitive cell, and ended within 0.03 Å of the higher symmetry of space group Fm-3m.", "Only estimates put some other structures of this formula higher, so one may still be lower. They rest partly on a stored DFT result in the DFT code's r²SCAN+rVV10, shifted by a fit to the scale of the DFT code's r²SCAN, and partly on a structure that a learned potential relaxed, and DFT didn't."]}, "run_times": {"this_property": ["Drawing of randomly displaced supercells: 1 s on 4 vCPUs (AMD EPYC).", "r²SCAN single point, 74 runs: from 6 s (18 atoms, 2×2×2 k-mesh) to 38 s (30 atoms, 24 k-points) on 4 vCPUs (Intel Xeon), summing to 18 min.", "r²SCAN DFPT permittivity and Born charges with their ground state (3 atoms, 6×6×6 k-mesh, further k-points of its own for the field's response): 8 s on 4 vCPUs (Intel Xeon).", "phono3py and FourPhonon, phonon Boltzmann transport with three-phonon scattering and randomly sampled four-phonon processes, after a fit of force constants to given forces (3 atoms, 4,913 three-phonon q-points): 88 s on 16 vCPUs (AMD EPYC).", "Together these used 94 vCPU-minutes."]}}